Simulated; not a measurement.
{"formula": "LaMgAg2", "space_group": "R-3m", "property": "optical response and colour of a metal", "method": {"name": "r²SCAN", "program": "dft", "known_error": "In our tests on 21 metals, its reflectance near 633 nm missed the measured one by 4 percentage points in the median, but by 19 to 28 in copper, TiN and AuAl₂, and in an earlier test by 38 in VN."}, "notes": ["The spectrum is that of independent particles, without local fields or spin–orbit coupling. The free electrons' damping isn't calculated, but taken as 0.1 eV. The transitions between bands are smeared by 0.1 eV, and their lifetimes, which would smooth peaks and dips, are left out.", "A reflectance is a flat surface's at normal incidence, and the colour is that of its mirror reflection in daylight. They and ε are means over polarisations. The film is free-standing and has that mean ε, and the sunlight is AM1.5G. The sphere is far smaller than the wavelength, and a value for a range is a mean over photon energy.", "r²SCAN puts the filled d bands of Ag too high, so any transitions from them begin too low, in a true metal by some tenths of an eV. r²SCAN misplaces the f levels of La, so the transitions from or to them are unreliable.", "The lowest plasmon is taken as the first energy at which ε₁ rises through zero with an ε₂ under 2, or under 5 if that zero is sharp. The strongest peak of energy loss can lie far higher. Over 8 eV ε₁ often grazes zero, so the plasmon can be many eV wide, and another zero could have counted. Its energy hasn't been tested against measurement."], "caution": "The crystal's structure or ground state is in some doubt; see the notes after the results.", "values": {"unscreened_plasma_energy_of_free_electrons_eV": 4.87, "least_unscreened_plasma_energy_over_polarisations_eV": 3.5, "polarisation_of_plasmon_and_onset": "across c", "lowest_plasmon_eV": 10.08, "interband_onset_eV": null, "reflectance_percent": {"450 nm": 47, "550 nm": 55, "633 nm": 61, "650 nm": 61}, "permittivity_at_633_nm": {"ε1": -6.7, "ε2": 13}, "interband_ε2": {"0.5 eV": 37, "0.75 eV": 24, "1 eV": 20, "1.25 eV": 19, "1.5 eV": 19, "2 eV": 12, "3 eV": 7.8, "5 eV": 6.7}, "plasmonic_quality_−ε1/ε2_at_633_nm": 0.51, "colour_CIELAB": {"L*": 80, "a*": 2, "b*": 8, "C*": 9}, "sunlight_absorbed_by_an_opaque_piece_percent": 39, "daylight_through_a_10_nm_film_percent": 37, "width_of_hyperbolic_range_eV": 0.0, "absorption_of_a_small_sphere_in_water_um2_per_um3": {"400 to 700 nm": 29, "700 to 1350 nm": 6.4}, "mean_interband_ε2_from_800_to_2500_nm": 22}, "structure": {"cell": {"a": 4.845, "c": 14.206}, "sites": [["La", "3a", 0, 0, 0], ["Mg", "3b", 0, 0, 0.5], ["Ag", "6c", 0, 0, 0.2177]], "relaxed_in": "r²SCAN", "starting_structure": "a calculated one from the Alexandria database"}, "ground_state": {"method": "r²SCAN", "program": "dft", "energy_above_hull_meV_per_atom": 9, "magnetic_order": "none"}, "notes_on_the_results": {"notes": ["The free electrons' plasma energy is 4.87 eV (5.4 across c and 3.5 along c). The plasmon is given for light polarised across c, where the crystal conducts best. That polarisation's ε₁ first rises through zero at 3.78 eV, but with an ε₂ of 3.6 that is too damped to count as a plasmon. With such a loss a zero counts only if its width is under a fifth of its energy, and this one's width is 1.27 eV. The lowest zero that is sharp, or has little loss, is the plasmon at 10.08 eV.", "Up to 8 eV, the mean ε₂ of the transitions between bands has a local peak of 6.7 at 4.9 eV. For light polarised across c, the ε₂ of the transitions between bands is already over 1 at 0.3 eV, the lowest energy that is looked at, so no onset is given. A clear window, in which it stays under 1 just above the plasmon, is looked for only where the plasmon lies under 5 eV.", "At 633 nm, by axis, ε is −9.0 + 11i across c and −2.3 + 18i along c. Depending on the polarisation, it reflects 65% across c and 54% along c, a contrast of 11 points.", "Between 0.5 and 5 eV, a small sphere of it in water absorbs with its most prominent peak at 3.68 eV, where its cross-section for each volume is 60 μm² per μm³ and ε is −0.56 + 3.8i for the polarisation that absorbs most. The sphere's plasmon needs ε₁ near −3.5 and a small ε₂.", "From 3.78 eV to 4.98 eV, ε₁ is negative for one polarisation and positive for another, and that is the widest of several such stretches. But to count as hyperbolic it has to be larger in size than ε₂ in both, and no such range is 0.05 eV wide. Within that stretch it comes nearest at 4.10 eV, where ε is 2.0 + 3.6i across c and −2.9 + 5.4i along c.", "The remaining notes are on the crystal's structure and ground state.", "Another structure of this formula, one built by analogy with a form of LaMgCu₂, in space group P6_3/mmc, lies 9 meV per atom below the crystal."]}, "run_times": {"this_property": ["r²SCAN single point with independent-particle optics (4 atoms, 675 k-points, 70 bands, k·p interpolation between the k-points): 45 s on 4 vCPUs (AMD EPYC)."]}}